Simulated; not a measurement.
{"material": "amorphous Ta₆₃La₃₇ oxide", "family": "optical oxide films and glasses", "design": {"base": "Ta", "second": "La", "second_percent": 37, "third": null, "third_percent": 0, "fourth": null, "fourth_percent": 0}, "nominal_atomic_percent": {"La": 11.82, "O": 68.05, "Ta": 20.13}, "method": "The learned potential PET-MAD-S 1.6 cooled 6 melts of about 100 atoms (starting temperature 4200 to 4500 K) at 93 to 98 K/ps, with its pressure corrected to DFT's, to 45% of their starting temperature, and then to 300 K in a few ps. r²SCAN+rVV10 then relaxed each glass's atoms and volume at 0 K. Springs kept the hot anions from pairing. So fast a quench leaves more disorder than a real glass has, and the composition may really crystallise or unmix. VASP then calculated the cells in r²SCAN+rVV10 at one k-point, without spin. A cell counts as relaxed if no force is over 0.15 eV/Å. A learned potential proposes how the ions follow a strain or a field, and directions in which it slides are pinned. That can leave one cell's modulus a fifth too high. The moduli are Voigt's averages, an upper bound. Neighbours are counted within 1.32 times the cation's usual distance to its three nearest anions, and their means are over the cations. The mean bond length averages each kind of bond's median. The formation energy is from the elements' crystals and molecules, whose runs had their own cutoff and k-meshes, with no correction. The electrons' responses are plain r²SCAN's. The spectrum is of independent electrons on a finer mesh, with the empty bands raised by HSE06's shift. Tauc's line is fitted where α is 30,000 to 200,000 per cm, and no gap is given where it ends well below the cells' lowest transitions. The index is at 633 nm, from ε∞ in a finite field, with that spectrum's dispersion.", "check_against_measurements": {"summary": "Against measurements on dense films and bulk glasses of oxides and oxynitrides, this method's mean error, and its root-mean-square error in a change, were: density 1% low and 5% (45 cases); Young's modulus 18% low and 21% (29 cases); index 1% high and 3% (34 cases); dielectric constant κ 3% low and 37% (76 cases); Tauc gap 13% low and 23% (31 cases, and 1 with no value). Over amorphous materials of all sorts, they were 1% high and 2% for 50 bond lengths, and 1% high and 13% for 53 coordination numbers. No formation energy or thermal conductivity was compared.", "properties": {"density": {"bar": "met", "least_change_taken_as_resolved": "12%"}, "Young's modulus": {"bar": "missed, with an error in a change of 21% (23% among films), against a bar of 11% and 64% for predicting no change", "least_change_taken_as_resolved": "26%"}, "refractive index": {"bar": "missed, with an error in a change of 4.1% among films, against a bar of 3.5% and 19% for predicting no change", "least_change_taken_as_resolved": "7%"}, "dielectric constant κ": {"bar": "missed, with an error in a change of 37% (45% among films), against a bar of 15% and 90% for predicting no change", "least_change_taken_as_resolved": "57%"}, "Tauc gap": {"bar": "missed, with an error in a change of 23%, against a bar of 9% and 39% for predicting no change", "least_change_taken_as_resolved": "26%"}, "mean bond length": {"bar": "missed, with an error in a change of 2.7% among films, against a bar of 2% and 22% for predicting no change", "least_change_taken_as_resolved": "4%"}, "mean coordination number": {"bar": "missed, with an error in a change of 13% (15% among films), against a bar of 10% and 69% for predicting no change", "least_change_taken_as_resolved": "17%"}}}, "known_limit": "In the comparison with measurements, five of nine films with much La or Zr had a calculated κ of 1.6 to 1.8 times the measured one, though two of LaLuO₃ had a third too little. So a rise in κ that comes from adding either may not be real.", "density_g_per_cm3": {"mean": 7.388, "standard_error": 0.036, "cells": 6}, "youngs_modulus_gpa": {"mean": 86.176, "standard_error": 2.368, "cells": 6}, "refractive_index": {"mean": 2.082, "standard_error": 0.012, "cells": 4}, "static_dielectric_constant": {"mean": 22.34, "standard_error": 2.019, "cells": 4}, "tauc_gap_ev": {"mean": 4.96, "standard_error": 0.028, "cells": 4}, "mean_coordination": {"mean": 6.438, "standard_error": 0.021, "cells": 6}, "mean_bond_length_angstrom": {"mean": 2.199, "standard_error": 0.005, "cells": 6}, "formation_energy_ev_per_atom": {"mean": -3.341, "standard_error": 0.006, "cells": 6}, "reuss_lower_bound_on_youngs_modulus_gpa": 75.845, "neighbours": {"La": {"O": {"number": 7.718, "median_distance_angstrom": 2.5}}, "O": {"La": {"number": 1.34, "median_distance_angstrom": 2.5}, "Ta": {"number": 1.682, "median_distance_angstrom": 1.96}}, "Ta": {"O": {"number": 5.686, "median_distance_angstrom": 1.96}}}, "spectrum": {"note": "Near and below the gap it includes the defect states that so fast a quench leaves.", "photon_energy_ev": [4.0, 4.5, 5.0, 5.5, 6.0, 6.5, 7.0, 7.5, 8.0], "epsilon_2": [0.0, 0.0, 0.053, 0.694, 2.407, 4.133, 5.233, 5.394, 4.881]}, "notes_on_the_results": {"remarks": ["HSE06's highest filled and lowest empty levels at Γ, which may be a defect's, lie 4.74, 4.87, 4.77, 4.99 eV apart in the cells. It puts the six levels on each side of the gap 1.08 eV further apart, on average, than r²SCAN does.", "Tauc's line is fitted to the cells' mean r²SCAN spectrum of independent electrons, raised by that much, where α is 30,000 to 200,000 cm⁻¹. α first reaches 10,000 cm⁻¹ at 5.10 eV and 100,000 cm⁻¹ at 5.60 eV.", "The cells' own indices are 2.077, 2.099, 2.101, 2.048, and those cells' mean density is 7.385 g/cm³."]}, "run_times": ["melt and quench on the learned potential PET-MAD-S 1.6 (with VASP's single points, to correct its pressure), 6 runs (100 to 101 atoms): 6,439 to 9,355 s each on 4 vCPUs (AMD EPYC).", "r²SCAN+rVV10 relaxation in VASP, 6 runs (100 to 101 atoms): 760 to 5,413 s each on 16 vCPUs (AMD EPYC, Intel Xeon).", "r²SCAN response to a field in VASP, 4 runs (100 atoms): 2,301 to 4,001 s each on 16 vCPUs (AMD EPYC).", "r²SCAN+rVV10 force constants in VASP, 4 runs (100 atoms): 1,024 to 2,137 s each on 16 vCPUs (AMD EPYC).", "r²SCAN+rVV10 elastic constants in VASP, 6 runs (100 to 101 atoms): 1,182 to 2,863 s each on 16 vCPUs (AMD EPYC, Intel Xeon).", "HSE06 levels in VASP, 4 runs (100 atoms): 343 to 599 s each on 16 vCPUs (AMD EPYC, Intel Xeon).", "r²SCAN optical spectrum in VASP, 4 runs (100 atoms): 836 to 1,903 s each on 16 vCPUs (AMD EPYC, Intel Xeon)."]}